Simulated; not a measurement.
{"formula": "NbMoB2", "space_group": "Pmc2_1", "property": "plasma frequency and Fermi velocity", "method": {"name": "r²SCAN", "program": "The DFT code and BoltzTraP2 26.3.1", "known_error": "In our tests on 28 metals, its plasma frequencies missed the measured ones by 13% in the median and were mostly too high, most of all in the magnets Fe and FeSn, at 1.7 and 2.6 times the measured."}, "notes": ["BoltzTraP2 interpolated the bands from 990 irreducible k-points. The sums over the Fermi surface are at 300 K, without spin–orbit coupling. The plasma frequency is Drude's, unscreened. All electrons are taken to have one mean free path λ, which isn't calculated. Correlations that make electrons heavier are left out."], "caution": "The crystal's structure or ground state is in some doubt; see the notes after the results.", "values": {"plasma_frequency_eV": 5.4, "rms_fermi_velocity_1e5_m_per_s": 5.24, "resistivity_times_mean_free_path_1e-16_ohm_m2": 9.95, "lowest_plasma_frequency_eV": 5.04, "highest_plasma_frequency_eV": 5.88, "resistivity_times_mean_free_path_along_best_axis_1e-16_ohm_m2": 8.99, "resistivity_times_mean_free_path_along_worst_axis_1e-16_ohm_m2": 10.9}, "structure": {"cell": {"a": 3.127, "b": 4.609, "c": 6.023}, "sites": [["Nb", "2a", 0, 0.1286, 0], ["Mo", "2b", 0.5, 0.3696, 0.3505], ["B", "2a", 0, 0.356, 0.6404], ["B", "2b", 0.5, 0.1569, 0.706]], "relaxed_in": "r²SCAN", "starting_structure": "a calculated one from the Alexandria database"}, "ground_state": {"method": "r²SCAN", "program": "dft", "energy_above_hull_meV_per_atom": 14, "magnetic_order": "none"}, "notes_on_the_results": {"notes": ["The plasma frequency is 5.88 eV along b, 5.24 along c and 5.04 along a, with a root mean square of 5.40. On their own k-mesh, these sums have 0.44 states per eV and atom at the Fermi level.", "The resistivity times λ is 8.99 × 10⁻¹⁶ Ω m² along b, 10.2 along a and 10.9 along c, with a harmonic mean of 9.95.", "The remaining notes are on the crystal's structure and ground state.", "The crystal lies 14 meV per atom above another structure of this formula, one built by analogy with a form of NbWB₂, in space group Amm2."]}, "run_times": {"this_property": ["r²SCAN single point with band energies (8 atoms, 540 k-points, bands at 160 k-points): 21 s on 4 vCPUs (Intel Xeon).", "r²SCAN single point with band energies, 4 runs (8 atoms, 540 k-points): from 8 s (bands at 390 k-points) to 13 s (bands at 990 k-points) on 16 vCPUs, summing to 42 s.", "BoltzTraP2, band interpolation and Boltzmann transport, 3 runs (8 atoms, 6 bands): from 9 s (160 irreducible k-points) to 14 s (990 irreducible k-points) on 4 vCPUs (AMD EPYC), summing to 34 s.", "Together these used 15 vCPU-minutes."]}}